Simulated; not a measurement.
{"formula": "Li3Sc2PuTe6", "space_group": "C2/m", "property": "refractive index and optical absorption", "method": {"name": "r²SCAN+rVV10 by independent particles, moved to HSE06's gap, without excitons, local fields, phonons or spin–orbit coupling", "program": "dft", "known_error": "We have no test on magnets, and in our tests on 54 other crystals with direct gaps over 1.2 eV, it missed the refractive index measured below the gap by 3% on average."}, "notes": ["In a magnet one shift for all transitions is crude, and those within an ion's own shell, which colour many such crystals, are missing. With Pu, spin–orbit coupling could lower the edge by anything from almost nothing to about 1.2 eV, and no value from this spectrum is corrected for that. If p, d or f levels of Pu and Te form a band edge, spin–orbit coupling mixes them, which can brighten a weak or forbidden transition, though not one that parity forbids, and can shrink the spread between polarisations. r²SCAN+rVV10 misplaces the f levels of Pu, so the transitions from or to them are unreliable.", "Spin–orbit coupling, which is left out, splits a partly filled f shell, and may change the gap and this spectrum markedly.", "The onsets share the error of HSE06's gap. We have no test on such magnets, and in our tests on four magnetic dioxides of actinides HSE06 missed the measured gap by 0.3 eV on average.", "The remaining notes are on the crystal's structure and ground state.", "A partly filled 5f shell has several states in r²SCAN, and a calculation can end in one that is up to 0.1 eV per atom above the lowest, with another gap and another ranking of the magnetic orders.", "With moments on an open 5f shell, the gap in r²SCAN+rVV10 was typically one to two thirds of HSE06's in our tests, both without spin–orbit coupling, which may narrow them.", "r²SCAN+rVV10 can choose the wrong magnetic order, or give one to a crystal that really has none."], "caution": "The crystal's structure or ground state is in some doubt; see the notes after the results.", "values": {"refractive_index_at_long_wavelengths": 2.94, "electronic_permittivity": 8.64, "refractive_index_at_589_nm": 3.68, "refractive_index_at_589_nm_by_polarisation": {"nearly perpendicular to the ab plane": 3.15, "at 37° from b": 3.9, "at 38° from a": 3.95}, "birefringence_at_long_wavelengths": 0.262, "birefringence_at_589_nm": 0.807, "abbe_number": null, "onset_of_direct_absorption_at_1_per_μm_eV": 1.6, "onset_above_band_gap_eV": 0.25, "onset_of_direct_absorption_at_10_per_μm_eV": 2.15, "direct_absorption_at_589_nm_per_μm": 8.1, "efficiency_of_an_ideal_solar_cell_0.5_μm_thick_by_direct_absorption_percent": 26.9}, "structure": {"cell": {"a": 7.334, "b": 12.786, "c": 7.353, "beta": 109.7}, "sites": [["Li", "2a", 0, 0, 0], ["Li", "4g", 0, 0.3383, 0], ["Sc", "4h", 0, 0.1672, 0.5], ["Pu", "2d", 0, 0.5, 0.5], ["Te", "4i", 0.2332, 0, 0.749], ["Te", "8j", 0.242, 0.1755, 0.2517]], "relaxed_in": "r²SCAN+rVV10", "starting_structure": "a calculated one from the Alexandria database"}, "ground_state": {"method": "r²SCAN+rVV10", "program": "dft", "energy_above_hull_meV_per_atom": 20, "magnetic_order": "antiferromagnetic"}, "notes_on_the_results": {"notes": ["Every transition is moved up by 0.55 eV, which makes the least direct gap 1.36 eV, as in HSE06. That is also its band gap, to within 0.02 eV.", "The transition across r²SCAN+rVV10's least direct gap is forbidden or nearly so: its Kane energy 2|p|²/m is under 0.01 eV. The first transition at that point whose mean Kane energy is 1 eV or more lies 0.83 eV higher.", "Some polarisation reaches 1 per μm at 1.55 eV, and at 1.68 eV all of them do, a spread of 0.13 eV. The first polarisation lies at 22° from b and the last nearly perpendicular to the ab plane, 86° apart.", "Up to 8 eV, the mean ε₂, smoothed by 0.1 eV, has peaks of 8.7 at 3.1 eV, 8.7 at 4.3 eV and 9.2 at 6.9 eV.", "Light of 589 nm lies above the direct gap, so the index there is the real part of a complex one, which we haven't tested and which can change fast with the wavelength. The mean index doesn't rise from 656 nm to 486, where it is 3.45 and 3.40, so it has no Abbe number.", "Sunlight (AM1.5G) offers 34.8 mA/cm² above the band gap of 1.35 eV, of which a film 500 nm thick on a mirror, with no reflection at its front, absorbs 27.9. With only the radiative loss of a perfect absorber with that gap, a film's efficiency would be 26.9%.", "The remaining notes are on the crystal's structure and ground state.", "The ground state's moments on plutonium are the spins alone, without the orbital moments that spin–orbit coupling brings. The real moments on plutonium, and their order, may be quite different, or they may vanish.", "The ground state's band edges weren't searched for again with spin–orbit coupling, so its gap with that may be too wide."]}, "run_times": {"this_property": ["HSE06 single point with band energies, 2 runs (24 atoms, 12 k-points, bands at 7 k-points, spin-polarised): 38 to 48 min each on 32 vCPUs (Intel Xeon).", "PBEsol+U single point, 2 runs (24 atoms, 4 k-points, spin-polarised): 43 s to 5.8 min each on 4 vCPUs (Intel Xeon).", "PBEsol+U search for the lowest filling of the orbitals (24 atoms, 4 k-points, spin-polarised, light settings): 6.0 min on 4 vCPUs (Intel Xeon).", "r²SCAN+rVV10 single point with independent-particle optics, 2 runs (24 atoms, 72 k-points, spin-polarised): 6.8 min (1 k-point for the optics, 81 empty bands) and 70 min (160 empty bands, k·p interpolation between the k-points) on 16 vCPUs (Intel Xeon).", "Together these used 67 vCPU-hours."]}}